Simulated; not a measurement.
{"property": "formation energy and charge levels of a defect in a 2D semiconductor or insulator", "host": "monolayer h-BN (honeycomb)", "formula": "BN", "defect": "the atoms of SO on a site of N", "symbol": "SO_N", "series": ["Groups on a site of N, in monolayer h-BN, with what is put in changing", "Monolayers with SO on the site of an anion, with the host changing"], "method": "Plane-wave PAW DFT in our DFT code, on a free-standing monolayer that repeats only in its plane, with no symmetry and no vibrations. r²SCAN+rVV10 made 78 rough relaxations in a cell of 50 sites at one k-point, from different sites, remade bonds, random moves and net spins, and from the lowest neutral shapes among 120 relaxations in a learned potential. The search had no starts from the learned potential PET-MAD. In 3,051 other cases its starts gave a neutral form over 0.1 eV (4% of a typical gap) below the other first starts' in 1.0%, and such a form of another defect in 2.4%. That test covered only neutral states. r²SCAN+rVV10 relaxed the lowest few at each charge in the main cell of 162 sites at Γ, and HSE06, which has no dispersion here, relaxed the lowest few of those, and each charge's shape at the next. r²SCAN+rVV10 also tried HSE06's lowest. rev-vdW-DF2 relaxed only r²SCAN+rVV10's lowest, or failing that HSE06's. Each of these three functionals has its own lattice, which is held. Forces were brought under 0.025 eV/Å. The charges from −2 to +2 were tried. The screened hybrid is a single point on HSE06's structure. It is r²SCAN with a share of exact exchange that follows the sheet's calculated screening, from 18% at short range to 100% at long range. Spin–orbit coupling is only in the values that name it, which are single points with any moment along the normal. Each listed charge's lowest state in the main cell was tested by our DFT code's search for lower electronic states. A charged cell is corrected to a lone defect by our own form of the dielectric-slab correction (after Komsa and others, Phys. Rev. X 4, 031044), with r²SCAN+rVV10's static polarisabilities and the far atoms' potentials.", "lab_check_and_known_error": "This kind missed its lab check for levels, sites and ionisation energies, and passed it for the type of doping. The levels were measured by tunnelling in Mo and W dichalcogenides on substrates, while these sheets are free, and are themselves uncertain by 0.1 to 0.35 eV. With spin–orbit shifts added, HSE06's one-electron levels missed 21 measured depths by 0.30 eV on average (14% of the gap, against a mark of 10%), mostly by being shallower, and ordered 87% of clearly different pairs rightly. Its charge transition levels missed 12 by 0.29 eV (15%), the screened hybrid's by 0.27 (14%), and both ordered only 55% rightly. HSE06 had the measured type of doping in 24 of 26 cases, and the site, shape or spin in 10 of 14, some of them measured on thicker crystals, and two hosts' ionisation energies missed by 3% on average. Before doubtful measurements were set aside those were 25 of 29, 10 of 15 and, for three hosts, 6%. No formation energy was checked against a measurement. In r²SCAN+rVV10, and mostly in Mo and W dichalcogenides, a cell about twice as large moved formation energies and levels by 0.02 eV on average (under 1% of the mean energy or gap), though a shallow carrier's can move by 0.2. In that functional VASP repeated 49 formation energies to 0.02 eV on average (0.7% of their mean size), and 99 levels to under 0.01 eV (0.3% of the gap). In 59 cases from across this kind, a search with three times the starts found an HSE06 state that was over 0.1 eV lower (4% of a typical gap) at 10 of 195 charges, by up to 0.85 eV, though at none in a Mo or W dichalcogenide.", "definitions": "A defect counts as named while its guests stay near their sites and no other atom leaves its own by most of a bond. Other defects of the same atoms, such as swaps, weren't searched in full. Charge transition levels are thermodynamic, between the lowest shapes and spins found at each charge, and include the weakly screened energy of charging a sheet in vacuum. Of the band gaps, only the screened hybrid's and G₀W₀'s have that energy too, so a level just beyond another method's edge (a negative depth) can be inside a free sheet's gap. The screened hybrid's depths can be a few tenths of an eV too large, as its gap is mostly wider than G₀W₀'s and lacks spin–orbit coupling. A substrate or a dielectric would narrow the gap, and make donors and acceptors shallower. A carrier spreads over the cell if its mean weight on the outer half of the atoms is over 60% of that on all. A charge that is only such a carrier isn't counted, and a method that doesn't hold a charge has no value for its levels. A defect that is positive at mid-gap acts as a donor, and one that is negative as an acceptor, while a neutral one may still be a deep trap. There two charges are given where a level lies within 0.1 eV, and a neutral defect's spread carrier counts as given up. The screening length is 2π times the in-plane polarisability. One-electron levels are Kohn–Sham eigenvalues above that method's valence band, aligned by the far atoms with no charge correction. They're among the ten bands on either side of the last filled one, less those that spread over the cell. Without spin or spin–orbit coupling each holds two electrons. HSE06's solid reservoirs have r²SCAN+rVV10's cells, which are scaled to its own minimum unless they hold layers, chains or molecules. In a limit that is rich in one of the host's elements, the monolayer sets the other's, and no further compound is considered. A method in which the monolayer is unstable against its elements has no such limits. Heights count from the bent sheet, and nearest atoms are in Å from the defect's middle, with z along the normal. Moments are Hirshfeld's. A small v is a vacancy.", "notes": ["The bottom of this sheet's conduction band is a weakly bound state near the vacuum level, so depths from it are less sure.", "SO_N(-1) bends or strains the whole cell, so its energy depends on the cell's size.", "At the charge +2, r²SCAN+rVV10 didn't hold a further hole at the defect.", "At the charge -2, r²SCAN+rVV10 didn't hold a further electron at the defect."], "host_values": {"lattice_constants_Å": {"HSE06": [2.495], "r²SCAN+rVV10": [2.499], "rev-vdW-DF2": [2.509]}, "bonds_in_HSE06_Å": {"B–N": [1.44]}, "band_gap_eV": {"HSE06": 5.67, "screened hybrid": 7.72, "r²SCAN+rVV10": 5.21, "rev-vdW-DF2": 4.36, "r²SCAN+rVV10 with spin–orbit coupling": 5.21, "G₀W₀ from r²SCAN, on HSE06's structure": 7.34}, "valence_band_from_the_vacuum_eV": {"HSE06": -6.57, "screened hybrid": -7.85, "r²SCAN+rVV10": -6.04, "rev-vdW-DF2": -5.97, "r²SCAN+rVV10 with spin–orbit coupling": -6.04}, "static_screening_length_in_r²SCAN+rVV10_Å": 8.6, "formation_energy_eV_per_formula_unit": {"HSE06": -2.67, "r²SCAN+rVV10": -2.69, "rev-vdW-DF2": -2.55}}, "formation_energy_when_neutral_eV": {"from α-S, O₂ gas and N₂ gas": {"HSE06": 0.4, "r²SCAN+rVV10": 0.34, "rev-vdW-DF2": 0.4}, "on the two limits": "They are lower bounds, since a guest's own compounds with the host's elements may form first, which can raise them by several eV.", "B-rich, with S from α-S and O from O₂ gas": {"HSE06": -2.27, "r²SCAN+rVV10": -2.35, "rev-vdW-DF2": -2.15}, "N-rich, with S from α-S and O from O₂ gas": {"HSE06": 0.4, "r²SCAN+rVV10": 0.34, "rev-vdW-DF2": 0.4}}, "charge_with_the_Fermi_level_at_mid_gap": {"HSE06": "0", "screened hybrid": "0", "r²SCAN+rVV10": "0", "rev-vdW-DF2": "0"}, "charges_stable_within_the_gap": {"HSE06": [1, 0, -1], "screened hybrid": [1, 0, -1]}, "charge_transition_levels": [{"transition": "(+1/0)", "from_the_vacuum_eV": {"HSE06": -5.71, "screened hybrid": -5.89, "r²SCAN+rVV10": -5.79, "rev-vdW-DF2": -5.77, "r²SCAN+rVV10 with spin–orbit coupling": -5.79}, "above_the_valence_band_eV": {"HSE06": 0.86, "screened hybrid": 1.96, "r²SCAN+rVV10": 0.25, "rev-vdW-DF2": 0.2, "r²SCAN+rVV10 with spin–orbit coupling": 0.25}, "below_the_conduction_band_eV": {"HSE06": 4.81, "screened hybrid": 5.76, "r²SCAN+rVV10": 4.96, "rev-vdW-DF2": 4.16, "r²SCAN+rVV10 with spin–orbit coupling": 4.95}}, {"transition": "(0/-1)", "from_the_vacuum_eV": {"HSE06": -3.07, "screened hybrid": -3.09, "r²SCAN+rVV10": -3.16, "rev-vdW-DF2": -3.38, "r²SCAN+rVV10 with spin–orbit coupling": -3.15}, "above_the_valence_band_eV": {"HSE06": 3.5, "screened hybrid": 4.75, "r²SCAN+rVV10": 2.89, "rev-vdW-DF2": 2.59, "r²SCAN+rVV10 with spin–orbit coupling": 2.89}, "below_the_conduction_band_eV": {"HSE06": 2.17, "screened hybrid": 2.97, "r²SCAN+rVV10": 2.32, "rev-vdW-DF2": 1.77, "r²SCAN+rVV10 with spin–orbit coupling": 2.32}}], "agreement_of_the_methods": "HSE06, r²SCAN+rVV10 and rev-vdW-DF2 agree on the sign of the formation energy from the elements, and span 0.06 eV, or 15% of the largest. HSE06, screened hybrid, r²SCAN+rVV10 and rev-vdW-DF2 agree on its charge at mid-gap. From the vacuum, the 4 functionals' (+1/0) levels span 0.18 eV, or 3% of HSE06's gap. From the vacuum, the 4 functionals' (0/-1) levels span 0.31 eV, or 5% of HSE06's gap.", "states": [{"charge": 1, "method": "HSE06", "net_spin_μB": 0, "structure": "One S lies 1.94 Å from the sheet's middle plane, bridging two atoms, with 1 N at 1.85 Å and 1 B at 1.92 Å. One O lies on a site of N, with 3 B at 1.47 (×2) and 1.53 Å. The sheet bends by 0.3 Å across the cell.", "Bader_charges_e": ["S -0.21", "O -1.65"], "one_electron_levels_in_the_gap_eV": {"HSE06": ["3.61: empty, 54% on S, 25% on N, 21% on B", "5.13: empty, 71% on B, 22% on N", "5.46: empty, 74% on B, 22% on N", "5.56: empty, 55% on B, 35% on N, 6% on S"], "r²SCAN+rVV10 with spin–orbit coupling": ["2.56 (×2): empty", "4.38 (×2): empty", "4.70 (×2): empty", "4.87 (×2): empty", "5.02 (×2): empty", "5.13 (×2): empty", "5.18 (×2): empty"]}, "charge_correction_eV": 0.88, "nearest_atoms": ["S -0.43 -0.92 -2.27", "O 0.43 0.92 -0.23", "B -0.84 1.64 -0.16", "B 1.71 1.64 -0.16", "B 0.48 -0.56 -0.62", "N -0.85 -1.28 -0.50", "N -0.81 3.04 -0.10", "N 1.67 3.05 -0.11", "N 2.91 0.89 -0.17", "N -2.05 0.89 -0.14", "N 1.68 -1.26 -0.25", "B -2.12 -0.53 -0.26", "B -0.83 -2.77 -0.30", "B 0.43 3.79 -0.09", "B 2.93 -0.56 -0.16"], "next_states_found": [{"higher_by_eV": {"HSE06": 0.86}, "net_spin_μB": 2, "structure": "One S lies 2.28 Å from the sheet's middle plane, in line with a site of B along the normal, with 1 B at 2.03 Å. One O lies 0.06 Å along the normal from a site of N, with 3 B at 1.47 (×2) and 1.53 Å. The sheet bends by 0.2 Å across the cell."}]}, {"charge": 0, "method": "HSE06", "net_spin_μB": 1, "structure": "One S lies 2.34 Å along the normal and 1.22 Å sideways from a site of N, with 1 B at 1.91 Å. From it, that site's other neighbours are 2 B at 3.44 and 3.48 Å. One O lies 0.09 Å along the normal and 0.05 Å sideways from a site of N, with 3 B at 1.43 (×2) and 1.69 Å. The sheet bends by 0.4 Å across the cell.", "largest_moments_μB": ["S 0.88"], "Bader_charges_e": ["S -0.67", "O -1.63"], "one_electron_levels_in_the_gap_eV": {"HSE06": ["0.47: up, filled, 68% on S, 23% on N, 8% on B", "0.10: down, filled, 61% on N, 24% on S, 12% on B", "0.77: down, filled, 76% on S, 15% on N, 8% on B", "2.87: down, empty, 85% on S, 7% on B, 7% on N"], "r²SCAN+rVV10 with spin–orbit coupling": ["0.10: filled", "0.49: filled", "0.78: filled", "1.96: empty", "5.20 (×2): empty"]}, "nearest_atoms": ["S 0.03 -0.63 -2.69", "O -0.03 0.63 -0.15", "B -1.28 1.32 -0.13", "B 1.23 1.32 -0.14", "B -0.03 -0.93 -0.81", "N -1.27 2.75 -0.06", "N 1.22 2.75 -0.06", "N -2.49 0.59 -0.17", "N 2.44 0.59 -0.17", "N -1.28 -1.58 -0.35", "N 1.23 -1.58 -0.36", "B -0.03 3.48 -0.04", "B -2.50 -0.87 -0.22", "B 2.45 -0.87 -0.22"]}, {"charge": -1, "method": "HSE06", "net_spin_μB": 0, "structure": "One S lies 2.18 Å along the normal and 0.44 Å sideways from a site of N, with 1 B at 1.76 Å. From it, that site's other neighbours are 2 B at 3.10 Å. One O lies 0.65 Å along the normal and 0.15 Å sideways from a site of N, with 2 B at 1.39 Å. The sheet bends by 0.5 Å across the cell.", "Bader_charges_e": ["S -1.33", "O -1.64"], "one_electron_levels_in_the_gap_eV": {"HSE06": ["0.52: filled, 83% on N, 17% on B", "0.75: filled, 41% on N, 33% on S, 20% on B, 6% on O", "2.42: filled, 73% on S, 16% on B, 8% on N", "2.91: filled, 83% on S, 9% on B, 8% on N"], "r²SCAN+rVV10 with spin–orbit coupling": ["0.55 (×2): filled", "0.74 (×2): filled", "2.27 (×2): filled", "2.79 (×2): filled"]}, "charge_correction_eV": 1.01, "nearest_atoms": ["S 0.00 -0.34 -2.40", "O 0.00 0.25 0.56", "B -1.20 0.83 0.20", "B 1.20 0.83 0.20", "B 0.00 -1.47 -1.04", "N -1.24 2.28 0.14", "N 1.24 2.28 0.14", "N 2.44 0.08 0.07", "N -2.44 0.08 0.07", "N 1.25 -2.09 -0.49", "N -1.25 -2.08 -0.49", "B 0.00 2.99 0.12", "B 2.44 -1.35 -0.19", "B -2.44 -1.35 -0.19"]}], "lowest_neutral_shapes_of_the_search": [{"method": "r²SCAN+rVV10, roughly, in the small cell", "above_the_lowest_eV": 0.0, "net_spin_μB": 1, "structure": "One S lies 2.32 Å along the normal and 1.22 Å sideways from a site of N, with 1 B at 1.90 Å. From it, that site's other neighbours are 2 B at 3.42 and 3.46 Å. One O lies 0.13 Å along the normal and 0.05 Å sideways from a site of N, with 3 B at 1.44 (×2) and 1.71 Å. The sheet bends by 0.3 Å across the cell."}, {"method": "r²SCAN+rVV10, roughly, in the small cell", "above_the_lowest_eV": 2.19, "net_spin_μB": 1, "structure": "One S lies 1.45 Å along the normal from a site of N, with 2 B at 1.85 Å. From it, that site's other neighbours are 1 B at 2.62 Å. One O lies 1.48 Å along the normal and 0.49 Å sideways from a site of N, with 1 B at 1.36 Å. The sheet bends by 0.4 Å across the cell."}], "run_times": ["r²SCAN+rVV10 single point in our DFT code (50 atoms): 9 s on 4 vCPUs (AMD EPYC).", "r²SCAN+rVV10 rough relaxations of the search, up to eight in turn, in our DFT code, 16 runs (51 atoms): 59 to 2,203 s each on 4 vCPUs (AMD EPYC 9755).", "relaxations with a learned potential, and not DFT (51 atoms): 4 s on one shared H100.", "r²SCAN+rVV10 single point in our DFT code, 5 runs (162 to 163 atoms): 28 to 156 s each on 16 vCPUs (AMD EPYC, AMD EPYC 9755).", "r²SCAN+rVV10 relaxation in our DFT code, 6 runs (163 atoms): 291 to 1,074 s each on 16 vCPUs (AMD EPYC 9755).", "HSE06 single point in our DFT code (162 atoms): 16 s on one H200.", "HSE06 relaxation in our DFT code, 7 runs (163 atoms): 18 to 46 s each on one H100.", "HSE06 search for a lower electronic state in our DFT code, 3 runs (163 atoms): 30 to 49 s each on one H100.", "r²SCAN+rVV10 search for a lower electronic state in our DFT code, 3 runs (163 atoms): 147 to 365 s each on 16 vCPUs (AMD EPYC 9755, Intel Xeon 6975P-C).", "screened hybrid single point in our DFT code (162 atoms): 33 s on one H200.", "screened hybrid single point with a search for a lower electronic state in our DFT code, 3 runs (163 atoms): 42 to 134 s each on one H100.", "rev-vdW-DF2 single point in our DFT code (162 atoms): 27 s on 16 vCPUs (AMD EPYC).", "rev-vdW-DF2 relaxation with a search for a lower electronic state in our DFT code, 3 runs (163 atoms): 150 to 488 s each on 16 vCPUs (AMD EPYC 9755).", "r²SCAN+rVV10 spin–orbit single point in our DFT code (162 atoms): 14 s on one H200.", "r²SCAN+rVV10 spin–orbit single point with a search for a lower electronic state in our DFT code, 3 runs (163 atoms): 11 to 34 s each on one H100."]}